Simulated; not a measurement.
{"formula": "CaPd6In", "space_group": "P-6m2", "property": "electric field gradients and quadrupole couplings", "method": {"name": "r²SCAN", "program": "our DFT code", "known_error": "In our tests on 74 crystals, 83 quadrupole couplings of various elements lay typically 10% from the measured ones, and within 25% four times in five, though small ones can be far off."}, "notes": ["The gradients are for atoms at rest. Vzz is the tensor's principal value of largest size. A coupling is the size of eQVzz/h, for the isotope's tabulated quadrupole moment Q (Stone, IAEA, INDC(NDS)-0833, 2021). A site's number counts its element's sites in the structure's order.", "Spin–orbit coupling is left out, which can move the gradients at and beside In. In our tests it moved some heavy elements' by next to nothing, and Bi's in Bi₂Se₃ by over half."], "caution": "Some of these results are doubtful; see the notes after them.", "values": {"sites": {"Ca": {"Vzz_1e21_V_per_m2": 0.21, "asymmetry": 0.0, "isotope": "43Ca", "quadrupole_coupling_size_MHz": 0.206, "highest_NQR_line_MHz": 0.044}, "Pd1": {"Vzz_1e21_V_per_m2": 4.15, "asymmetry": 0.88, "isotope": "105Pd", "quadrupole_coupling_size_MHz": 66.2, "highest_NQR_line_MHz": 17.9}, "Pd2": {"Vzz_1e21_V_per_m2": 2.29, "asymmetry": 0.2, "isotope": "105Pd", "quadrupole_coupling_size_MHz": 36.6, "highest_NQR_line_MHz": 10.9}, "In": {"Vzz_1e21_V_per_m2": -0.73, "asymmetry": 0.0, "Vzz_axis": "along c", "isotope": "115In", "quadrupole_coupling_size_MHz": 13.6, "highest_NQR_line_MHz": 2.27}}}, "structure": {"cell": {"a": 5.76, "c": 4.608}, "sites": [["Ca", "1a", 0, 0, 0], ["Pd", "3j", 0.5005, 0.4995, 0], ["Pd", "3k", 0.8277, 0.1723, 0.5], ["In", "1d", "1/3", "2/3", 0.5]], "relaxed_in": "r²SCAN", "starting_structure": "a calculated one from the Alexandria database"}, "ground_state": {"method": "r²SCAN", "program": "our DFT code", "energy_above_hull_meV_per_atom": 52, "magnetic_order": "none"}, "notes_on_the_results": {"notes": ["By Löwdin's projections, In's p orbital along the axis of Vzz holds 0.69 electrons, and the two across it 0.70 each on average. These counts move charge from anions to cations, so they compare only between sites with like neighbours, and to about 0.03 electron. In our tests an imbalance of under 0.2 electron followed the gradient poorly.", "The gradient at Pd1 and Pd2 is what is left of large parts that cancel. In our repeats of gradients over 0.3 × 10²¹ V/m² that passed our other checks, our DFT code's and VASP's sizes differed by over a quarter at 3 of 36 sites of Pd and 12 of 55 of Pt.", "At Ca, Pd1 and Pd2, a coarser mesh of k-points may change the gradient by up to a quarter, or by 0.04 × 10²¹ V/m² where it is small.", "Where the asymmetry is near 1, Vzz's sign and axis say little."]}, "run_times": {"this_property": ["Our DFT code, r²SCAN single point with electric field gradients (8 atoms, 3,528 k-points): 21 s on 16 vCPUs (AMD EPYC).", "Our DFT code, r²SCAN single point with electric field gradients (8 atoms, 1,694 k-points): 34 s on 4 vCPUs (AMD EPYC).", "Our DFT code, r²SCAN single point (8 atoms, 891 k-points): 31 s on 4 vCPUs (AMD EPYC).", "Together these used 9.9 vCPU-minutes."]}}